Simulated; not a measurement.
{"reaction": "PbCl3 → PbCl2 + Cl", "what": "Loss of Cl from lead trichloride as a radical, in the gas", "about": "Each species is calculated as one uncharged molecule in vacuum, in its lowest form found, whatever its form in a real solid, liquid or vapour. Molecules are chosen to fill series, and some have never been made.", "series": ["Loss of Cl from MCl3 as a radical, in the gas", "Loss of X from PbX3 as a radical, in the gas", "Loss of Cl from PbClₙ as a radical, in the gas"], "method": {"program": "The DFT code, in Gaussian basis sets, with all electrons and scalar relativity (X2C).", "structures": "Shapes, conformers and spins were searched with the learned potential OrbMol-v2. The lowest few of each spin were then relaxed in PBE0-D3(BJ), which also gave the harmonic vibrations. That used x2c-TZVPPall on C and H, and the energies' basis on other atoms.", "energies": "Single points on those structures, each with a search for lower electronic states, in x2c-TZVPPall (quadruple zeta from K on) with added diffuse functions, and with no counterpoise correction. Open shells are unrestricted, and so is a singlet where that lowers it. Each species has the spin that is lowest in ωB97M-V, which is the main method. ωB97M(2) is a double hybrid.", "CCSD(T)": "On restricted Hartree–Fock orbitals, in x2c-TZVPPall, plus MP2's change on going to x2c-QZVPPall with added diffuse functions. Hf to Hg instead have cc-pwCVTZ-PP and cc-pwCVQZ-PP, with core potentials. The valence is correlated, with any shells just under it, and the rest is frozen. It isn't extrapolated to a complete basis.", "thermal_terms": "An ideal gas at 1 bar, of rigid rotors with PBE0-D3(BJ)'s unscaled harmonic vibrations. The entropy of modes under about 100 cm⁻¹ is damped by Grimme's formula. Only one conformer counts, so entropies and free energies of floppy molecules are rough. All the methods share these terms, and the spin–orbit shift.", "charges_and_bond_orders": "Intrinsic charges and spin populations come from the DFT code's own form of intrinsic atomic orbitals, and bond orders are Wiberg–Mayer indices in similar orbitals.", "spin_orbit_coupling": "Its shift is that of self-consistent two-component PBE0, in a triple-zeta basis with spin–orbit core potentials on heavy atoms. A light degenerate radical has its first-order lowering instead, and a free F, Cl or Br atom has its hydride's shift plus that lowering (an atom's from the DFT code's built-in PBE atom)."}, "check_against_measurements": "On 36 measured main-group bond enthalpies (nearly all to H, halogens or alkyls, and none of them to Ga or In), ωB97M-V is off by a mean of 10 kJ/mol (3.1%), and passes the marks that were set beforehand. Its changes between like molecules are 18% off, and 40 of the 40 clear ones have the right sign. The other methods' mean errors are PBE0-D3(BJ) 4.7% on 39, r²SCAN-D4 5.4% on 39, ωB97M(2) 3.3%, CCSD(T) 3.3% on 38. Cases that the two ωB97M functionals were probably fitted to don't count for those.", "check_of_the_search": "Of 139 random reactions that were searched again, with 2.5 times the effort and other random starts, 0 of 263 species and 2 of 32 saddles came out over 4 kJ/mol lower. The largest fall in a barrier was 41 kJ/mol (13%). The reaction enthalpies moved by a mean of 0.1 kJ/mol (0.04%). That leaves out 1 whose repeat hadn't ended.", "products_less_reactants": {"enthalpy_at_298_K_kJ_per_mol": {"ωB97M-V": 105.1, "PBE0-D3(BJ)": 116.3, "r²SCAN-D4": 126.7, "ωB97M(2)": 97.7, "CCSD(T)": 90.3}, "agreement": "The 5 values agree on its sign. They span 36 kJ/mol, or 35% of ωB97M-V's.", "its_parts_kJ_per_mol": {"ωB97M-V electronic energy": 111.1, "spin–orbit shift": -4.5, "PBE0-D3(BJ) zero-point energy": -2.3, "heating to 298 K": 0.8}, "PBE0-D3(BJ)_entropy_at_298_K_J_per_mol_K": 119, "ωB97M-V_Gibbs_energy_at_1_bar_kJ_per_mol": {"298 K": 70, "500 K": 44, "700 K": 18}, "D3(BJ)_dispersion's_part_of_PBE0's_value_kJ_per_mol": 5.3}, "the_broken_bond_in_PBE0-D3(BJ)": {"ligand": "Cl", "distances_Å": {"Pb–Cl": 2.444}, "bond_order": 0.83, "relaxed_force_constant_N_per_m": 157, "ligand's_intrinsic_charge_e": -0.32, "ligand's_Bader_charge_e": -0.46, "electronic_energy_to_part_the_unrelaxed_fragments_kJ_per_mol": 126, "their_relaxation_afterwards_kJ_per_mol": {"the rest": -5, "the ligand": 0}}, "ceilings_on_the_rate": {"method": "A rough ceiling, as no path was searched: the equilibrium constant, times the rate at which the two products would rejoin if every collision of hard spheres 5 Å across did so, and at most kT/h. A barrier to rejoining, a change of spin or the need to line up makes the real rate lower, perhaps by powers of ten. It's the forward rate alone, in the high-pressure limit, so a small molecule at a reactor's pressure can be far slower, and a surface far faster. The rates aren't checked against measurements, and an error of 10 kJ/mol changes one 8-fold at 300 °C. The methods share their entropies, whose error can be tenfold too, and isn't in the spread.", "200 °C": {"log10_of_the_rate_per_s": {"ωB97M-V": 4.6, "PBE0-D3(BJ)": 3.4, "r²SCAN-D4": 2.2, "ωB97M(2)": 5.4, "CCSD(T)": 6.3}, "spread_across_methods_in_powers_of_ten": 4.0, "in_ωB97M-V": {"set_by": "the products' parting", "ΔH_kJ_per_mol": 105, "log10_of_the_prefactor_of_exp(−ΔH/RT)_per_s": 16.2}}, "300 °C": {"log10_of_the_rate_per_s": {"ωB97M-V": 6.7, "PBE0-D3(BJ)": 5.7, "r²SCAN-D4": 4.7, "ωB97M(2)": 7.3, "CCSD(T)": 8.0}, "spread_across_methods_in_powers_of_ten": 3.3, "in_ωB97M-V": {"set_by": "the products' parting", "ΔH_kJ_per_mol": 105, "log10_of_the_prefactor_of_exp(−ΔH/RT)_per_s": 16.2}}, "400 °C": {"log10_of_the_rate_per_s": {"ωB97M-V": 8.1, "PBE0-D3(BJ)": 7.2, "r²SCAN-D4": 6.4, "ωB97M(2)": 8.7, "CCSD(T)": 9.3}, "spread_across_methods_in_powers_of_ten": 2.8, "in_ωB97M-V": {"set_by": "the products' parting", "ΔH_kJ_per_mol": 104, "log10_of_the_prefactor_of_exp(−ΔH/RT)_per_s": 16.2}}}, "species": [{"species": "PbCl3", "name": "lead trichloride", "formula": "Cl3Pb", "spin": "doublet", "⟨S²⟩_in_ωB97M-V": 0.76, "starts_relaxed": {"by the learned potential": 16, "by DFT, until clearly higher": 3}, "in_PBE0-D3(BJ)": {"bonds_to_the_centre": [{"ligand": "Cl", "count": 3, "distances_Å": {"Pb–Cl": 2.444}, "bond_order": 0.83, "relaxed_force_constant_N_per_m": 157, "ligand's_intrinsic_charge_e": -0.32}], "angles_degrees": {"Cl–Pb–Cl": [109]}, "centre's_charge_e": {"intrinsic": 0.96, "Bader": 1.38}, "centre's_intrinsic_spin_population": 0.34, "dipole_moment_D": 2.45, "highest_filled_level_eV": -8.2, "orbital_gap_eV": 2.27, "zero_point_energy_kJ_per_mol": 6.7, "entropy_at_298_K_J_per_mol_K": 360, "strongest_harmonic_infrared_bands_[cm⁻¹,km/mol]": [[292, 7], [303, 94]], "atoms_Å": "Pb 0.000 0.000 0.000; Cl -0.090 -2.245 -0.961; Cl -2.277 0.796 0.389; Cl 1.113 1.500 -1.576"}}, {"species": "PbCl2", "name": "lead dichloride", "formula": "Cl2Pb", "spin": "singlet", "spins_tried": ["singlet", "triplet"], "starts_relaxed": {"by the learned potential": 14, "by DFT, until clearly higher": 6}, "in_PBE0-D3(BJ)": {"bonds_to_the_centre": [{"ligand": "Cl", "count": 2, "distances_Å": {"Pb–Cl": 2.454}, "bond_order": 0.92, "relaxed_force_constant_N_per_m": 175, "ligand's_intrinsic_charge_e": -0.42}], "angles_degrees": {"Cl–Pb–Cl": [99]}, "centre's_charge_e": {"intrinsic": 0.83, "Bader": 1.17}, "dipole_moment_D": 4.45, "highest_filled_level_eV": -8.24, "orbital_gap_eV": 5.08, "zero_point_energy_kJ_per_mol": 4.4, "entropy_at_298_K_J_per_mol_K": 314, "strongest_harmonic_infrared_bands_[cm⁻¹,km/mol]": [[305, 89], [324, 40]], "atoms_Å": "Pb 0.000 0.000 0.000; Cl -2.229 -0.954 0.379; Cl 0.903 -1.732 -1.485"}}, {"species": "Cl", "name": "chlorine atom", "formula": "Cl", "smiles": "[Cl]", "spin": "doublet", "⟨S²⟩_in_ωB97M-V": 0.752}], "run_times": ["search over shapes, conformers and spins, with the learned potential OrbMol-v2, 2 runs (3 to 4 atoms): 16 s each on 4 vCPUs (AMD EPYC).", "PBE0-D3(BJ) relaxations and vibrations, in the DFT code, 3 runs (1 to 4 atoms): 5 to 453 s each on 4 vCPUs (AMD EPYC, Intel Xeon).", "single points in four functionals, with PBE0's charges and bond orders, in the DFT code, 3 runs (1 to 4 atoms): 7 to 73 s each on 4 vCPUs (AMD EPYC, Intel Xeon).", "PBE0 single points without and with spin–orbit coupling, in the DFT code, 3 runs (2 to 4 atoms): 3 to 101 s each on 4 vCPUs (AMD EPYC, Intel Xeon).", "CCSD(T) in a triple-zeta basis, and MP2 in a quadruple-zeta one, in the DFT code, 2 runs (3 to 4 atoms): 11 to 104 s each on 8 vCPUs (AMD EPYC).", "CCSD(T) in a triple-zeta basis, and MP2 in a quadruple-zeta one, in the DFT code (1 atoms): 4 s on 4 vCPUs (AMD EPYC).", "PBE0-D3(BJ) single points of the two unrelaxed fragments, in the DFT code (3 atoms): 13 s on 4 vCPUs (Intel Xeon)."]}